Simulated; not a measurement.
{"property": "migration barrier, by several methods", "host": "ZnSe", "host_structure": "zinc-blende", "defect": "interstitial B", "charge": 3, "unpaired_electrons": 0, "definition": "The highest point of the lowest path that was found on which the guest can travel without end in at least one direction, counted from the defect's lowest form (a form is a relaxed local minimum), at a fixed charge and spin. As for diffusion in equilibrium, the path needn't pass through that form, though a guest that starts there has to get out of it first. The guest may take a host atom's site while that atom stays beside it (within 3.3 Å for the lowest form, unless the path has a lower one, and about 4.7 Å on the way, or 0.3 Å more in the larger cell). It leaves out the energy to form the defect, and any trapping at others. That path is r²SCAN's, for travel in all three dimensions. A rough first look in r²SCAN tried the charges +3, +1 and −1. This one was taken as the lowest of those over part of the gap. It needn't be the stable one at a given Fermi level.", "in_every_method": "The structures are r²SCAN's, in fixed supercells on the host's r²SCAN lattice, and the other methods' values are at those. A method shares the doubts of those that it builds on. There is no zero-point, thermal or spin–orbit term, and the two functionals have no added dispersion term. The values are for supercells with no spin polarisation, and a state with opposite moments on two parts of the defect can be lower. A charged cell has a uniform background, and no correction, which would nearly cancel in a barrier.", "check_against_measurements": "Only the two functionals were set against measurements of anything like this defect. The search can miss a lower form or path, which no later method would mend, and a measured barrier can include trapping or be along a harder direction.", "methods": [{"method": "r²SCAN", "program": "dft", "how": "Plane-wave PAW DFT, on the host's r²SCAN lattice, with the supercell fixed and all atoms free. Forms were relaxed from many starts and joined by climbing-image elastic bands, in r²SCAN at 420 eV, in 64 sites with 2×2×2 k-points. The search then went on from its low forms and hops in 128 sites with one mean-value k-point. In all it took 128 relaxations and 76 bands in r²SCAN. r²SCAN's barrier is from single points on the deciding structures, at 520 eV with 2×2×2 k-points. Those runs were made earlier, and aren't among the times below.", "known_error": "It missed 10 loosely measured barriers of interstitials, most in nitrides, by 0.43 eV on average (at worst 1.15 too low).", "barrier_eV": 1.06}, {"method": "HSE06", "program": "dft", "how": "r²SCAN's value, plus the change from r²SCAN to HSE06 in self-consistent single points, in 64 sites at 520 eV with 2×2×2 k-points.", "known_error": "With its own structures it did about as well as r²SCAN on those.", "barrier_eV": 1.19}, {"method": "RPA+ on r²SCAN's orbitals", "program": "dft", "how": "r²SCAN's value, plus the change from r²SCAN to exact exchange with random-phase correlation and a local short-range correction, evaluated once on r²SCAN's orbitals. That is for the whole cell of 64 sites at 500 eV, without the cores' correlation, at the one k-point (½, ½, 0).", "known_error": "It wasn't checked on this sort of defect, and was no nearer than r²SCAN to other guests' measured barriers. Another k-point moved its change by up to 0.24 eV in a test with a small gap, and by 0.03 or less in four others.", "barrier_eV": 1.04, "each_run_with_its_scf": ["29.9 minutes on 32 vCPUs, with 25 GiB", "51.6 minutes on 32 vCPUs, with 25 GiB"]}, {"method": "RPA+ on HSE06's orbitals", "program": "dft", "how": "HSE06's value, plus the change from HSE06 to exact exchange with random-phase correlation and a local short-range correction, evaluated once on HSE06's orbitals. That is for the whole cell of 64 sites at 500 eV, without the cores' correlation, at the one k-point (½, ½, 0).", "known_error": "It wasn't checked on this sort of defect, and was no nearer than r²SCAN to other guests' measured barriers. Other k-points moved its change by up to 0.05 eV in five hops in Si and Ge.", "barrier_eV": 1.04, "each_run_with_its_scf": ["44.5 minutes on 32 vCPUs, with 32 GiB", "41.0 minutes on 32 vCPUs, with 33 GiB"]}, {"method": "CCSD(T) embedded in RPA+", "program": "dft", "how": "The value in RPA+ on HSE06's orbitals, plus the change when coupled cluster with singles, doubles and perturbative triples replaces it for a region around the defect, in the same cell and at the same k-point. It keeps about 8 to 11 virtual natural orbitals for each occupied one, with an MP2 correction for more. The rest of the crystal stays in RPA+.", "known_error": "It wasn't checked on this sort of defect, and was no nearer than r²SCAN to other guests' measured barriers. A larger region or more virtual orbitals moved it by up to 0.03 eV in five simple closed-shell hops.", "why_null": "It wasn't run, since a region of whole shells, with all the nearest neighbours of the atoms that change, would have over about 48 occupied orbitals, the limit that was set for these machines' memory.", "barrier_eV": null}], "structures": {"about": "r²SCAN's places in the smaller cell, in Å, of the atoms near the change, at the minimum and then at the saddle, where like atoms are paired by nearness. The saddle needn't lie beside the minimum, so the arrows needn't show a single hop, and an atom's periodic image may be nearer to the guest than the place that is shown.", "unit_cell_ang": [[5.666, 0.0, 0.0], [0.0, 5.666, 0.0], [0.0, 0.0, 5.666]], "supercell_ang": [[0.0, -11.332, 0.0], [-11.332, 0.0, 0.0], [0.0, 0.0, -11.332]], "atoms": ["B 0.00 0.00 0.00 → -0.38 1.33 -0.38", "Zn -0.40 2.77 -0.40 → -0.37 4.78 -0.38", "Se -1.56 0.86 0.86 → -1.66 1.04 0.91", "Se 0.86 0.86 -1.56 → 0.91 1.04 -1.67", "Se 0.86 -1.56 0.86 → 1.05 -1.89 1.05", "Se 1.08 3.91 1.07 → 1.15 3.89 1.15", "Se -1.85 3.94 -1.85 → -1.91 3.89 -1.91", "Se 1.05 6.72 -1.80 → 1.01 6.60 -1.77", "Se -1.80 6.72 1.05 → -1.77 6.60 1.01", "Zn 2.77 -0.40 -0.40 → 2.51 -0.51 -0.26", "Zn -0.40 -0.40 2.78 → -0.26 -0.51 2.51", "Zn -0.38 5.34 -3.21 → -0.47 5.31 -3.34", "Zn 2.44 5.32 -0.38 → 2.59 5.31 -0.28", "Zn -3.21 5.34 -0.38 → -3.34 5.31 -0.47", "Zn -0.38 5.32 2.44 → -0.28 5.31 2.58", "Se -1.90 -1.90 -1.90 → -1.81 -1.89 -1.81"]}, "run_times": ["r²SCAN single point, in the DFT code, 2 runs (65 atoms): 37 s each on 16 vCPUs (AMD EPYC).", "HSE06 single point, in the DFT code, 2 runs (65 atoms): 179 to 181 s each on 16 vCPUs (AMD EPYC).", "RPA+ single point on r²SCAN's orbitals, in the DFT code, 2 runs (65 atoms): 1,792 to 3,097 s each on 32 vCPUs (AMD EPYC, Intel Xeon).", "RPA+ single point on HSE06's orbitals, in the DFT code, 2 runs (65 atoms): 2,463 to 2,672 s each on 32 vCPUs (AMD EPYC)."]}